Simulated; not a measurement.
{"material": "Cu(001) on ScB₂(10−11) (aluminium diboride structure)", "family": "metal films on borides", "design": {"metal": "Cu(001)", "substrate": "ScB2(10-11)"}, "interface": "Cu(001) on ScB₂(10−11) (aluminium diboride structure)", "metal_structure": "fcc", "model": "A clean film on a clean face, at 0 K. It is strained to a common cell with at least six of its atoms to a layer, and never to a smaller one or a multiple of that, even where the two lattices match, so it usually meets the face at many different sites. The work of adhesion is the work to part them, or twice the metal's surface energy if that is less. The contact angle follows from it by the Young–Dupré equation.", "method": "r²SCAN+rVV10 with PAW at 450 eV, in the DFT code. The learned potential PET-MAD searched for the face's reconstruction and the film's placing, and DFT relaxed the lowest that it found, with the ceramic's lower half held and the film's outer layers rigid. There is no dipole correction. Each material's crystal and surface energy, and an insulator's band edges, were calculated once beforehand, and aren't among this design's timed runs.", "check_against_measurements": {"summary": "The work of adhesion was compared with published wetting, mostly read at second hand (Samsonov 1973, Passerone 2006 and 2007, and others). Nearly all is of liquid drops, whose works were divided by 0.78, the median ratio of the liquids' measured tensions to the calculated surface energies. On 18 pairs, changes were 1.21 J/m² off, against 1.36 for predicting none. All 18 were calculated to wet fully, though 13 were measured at over 90°, perhaps on oxidised faces. Each value is then twice the metal's surface energy, whatever the substrate. With one disputed pair, Cu on TiB₂, the method is no better than predicting no change. The height is unchecked. Those pairs are all on TiB₂, ZrB₂ and HfB₂, so the other borides are unchecked, as are films of Sb, Bi and compounds.", "properties": {"work of adhesion": {"bar": "missed, with an error in a change of 1.21 J/m² where at most 0.45 was allowed, and 55% of signs right where 80% were needed", "least_change_taken_as_resolved": "1.3 J/m²"}}}, "caution": "Some of these results are doubtful; see the notes after them.", "work_of_adhesion_J_per_m2": 3.07, "work_to_part_J_per_m2": 3.07, "work_to_part_before_sides_relax_J_per_m2": 4.04, "work_to_part_by_PET_MAD_J_per_m2": 2.73, "given_back_as_sides_relax_J_per_m2": {"film": 0.78, "ceramic": 0.2}, "contact_angle_degrees": 59, "metal_surface_energy_J_per_m2": 2.02, "ceramic_surface_energy_mean_of_both_faces_J_per_m2": 2.68, "first_layer_above_highest_ceramic_atom_angstrom": 1.7, "first_layer_to_nearest_ceramic_atom": {"Cu–B": {"least_angstrom": 2.07, "mean_angstrom": 2.23, "film_atoms": 13, "film_atoms_near_the_least": 12, "near_means_within_angstrom": 0.35}, "Cu–Sc": {"least_angstrom": 2.58, "mean_angstrom": 2.73, "film_atoms": 13, "film_atoms_near_the_least": 13, "near_means_within_angstrom": 0.35}}, "in_the_top_angstrom_of_a_cell_of_the_bare_face": "2 B and 1 Sc", "area_angstrom2": 83.7, "film_principal_strains": [0.0374, -0.0205], "angle_as_laid_between_film_shortest_in_plane_bond_and_face_shortest_repeat_degrees": 32.2, "k_mesh": [3, 3, 1], "crystals": ["ScB₂ is indexed in P6/mmm, with a = 3.139 Å, c = 3.518 Å, as DFT relaxed it. It started from the Crystallography Open Database's entry 1510831, which PET-MAD relaxed first."], "structure_relaxed_by_PET_MAD": {"cell_angstrom": [[-8.385, -2.96, 0.0], [3.136, -8.881, 0.0], [0.0, 0.0, 25.207]], "elements": ["B", "B", "B", "B", "B", "B", "Sc", "Sc", "Sc", "Sc", "Sc", "Sc", "B", "B", "B", "B", "B", "B", "B", "B", "B", "B", "B", "B", "Sc", "Sc", "Sc", "Sc", "Sc", "Sc", "B", "B", "B", "B", "B", "B", "B", "B", "B", "B", "B", "B", "Sc", "Sc", "Sc", "Sc", "Sc", "Sc", "B", "B", "B", "B", "B", "B", "B", "B", "B", "B", "B", "B", "Sc", "Sc", "Sc", "Sc", "Sc", "Sc", "B", "B", "B", "B", "B", "B", "Cu", "Cu", "Cu", "Cu", "Cu", "Cu", "Cu", "Cu", "Cu", "Cu", "Cu", "Cu", "Cu", "Cu", "Cu", "Cu", "Cu", "Cu", "Cu", "Cu", "Cu", "Cu", "Cu", "Cu", "Cu", "Cu", "Cu", "Cu", "Cu", "Cu", "Cu", "Cu", "Cu", "Cu", "Cu", "Cu", "Cu", "Cu", "Cu", "Cu", "Cu", "Cu", "Cu", "Cu", "Cu", "Cu", "Cu", "Cu", "Cu", "Cu", "Cu", "Cu"], "positions_angstrom": [[-5.571, -8.624, 5.5], [-1.901, -5.664, 5.5], [-6.616, -5.664, 5.5], [-2.946, -2.703, 5.5], [-4.526, -11.584, 5.5], [-0.856, -8.624, 5.5], [-3.161, -7.773, 5.573], [0.509, -4.813, 5.573], [-4.206, -4.813, 5.573], [-0.536, -1.853, 5.573], [-2.116, -10.734, 5.573], [1.554, -7.773, 5.573], [-5.549, -6.952, 5.987], [-1.879, -3.991, 5.987], [-6.594, -3.991, 5.987], [0.211, -9.912, 5.987], [-4.504, -9.912, 5.987], [-0.834, -6.952, 5.987], [-4.433, -6.558, 7.416], [-0.763, -3.598, 7.416], [-5.478, -3.598, 7.416], [1.327, -9.518, 7.416], [-3.388, -9.518, 7.416], [0.282, -6.558, 7.416], [-5.78, -8.699, 7.844], [-2.11, -5.739, 7.844], [-6.825, -5.739, 7.844], [-3.155, -2.778, 7.844], [-4.734, -11.659, 7.844], [-1.065, -8.699, 7.844], [-3.426, -7.868, 8.146], [0.244, -4.908, 8.146], [-4.471, -4.908, 8.146], [-0.801, -1.948, 8.146], [-5.516, -1.948, 8.146], [1.289, -7.868, 8.146], [-2.398, -7.503, 9.599], [1.271, -4.54, 9.604], [-3.44, -4.542, 9.616], [0.229, -1.589, 9.616], [-4.484, -1.586, 9.605], [2.319, -7.507, 9.578], [-4.755, -6.667, 9.963], [-1.091, -3.699, 9.971], [-5.799, -3.723, 9.955], [-2.129, -0.754, 9.955], [-3.701, -9.637, 9.933], [-0.04, -6.661, 9.936], [-6.081, -8.802, 10.297], [-2.418, -5.845, 10.326], [-7.139, -5.853, 10.342], [-3.464, -2.885, 10.339], [-5.04, -11.78, 10.303], [-1.374, -8.805, 10.311], [-5.006, -8.447, 11.695], [-1.354, -5.457, 11.728], [-6.085, -5.49, 11.806], [-2.407, -2.497, 11.801], [-3.982, -11.412, 11.715], [-0.312, -8.415, 11.71], [-2.662, -7.615, 12.123], [1.002, -4.633, 12.134], [-3.73, -4.664, 12.162], [-0.042, -1.65, 12.219], [-1.605, -10.58, 12.132], [2.063, -7.568, 12.032], [-5.014, -6.832, 12.434], [-1.384, -3.799, 12.45], [-6.098, -3.816, 12.377], [0.716, -9.672, 12.402], [-3.945, -9.763, 12.354], [-0.283, -6.743, 12.371], [-3.083, -14.893, 14.06], [-4.228, -18.159, 14.197], [-5.066, -8.693, 13.826], [-4.389, -11.339, 13.865], [-5.64, -15.159, 14.246], [-6.617, -17.538, 13.882], [-5.905, -20.095, 13.862], [-6.732, -11.867, 14.209], [-7.952, -13.964, 14.064], [-8.43, -16.21, 14.675], [-0.666, -15.569, 14.361], [-11.124, -12.527, 14.219], [-2.303, -12.453, 14.32], [-1.706, -14.195, 16.158], [-2.196, -16.701, 16.077], [-2.912, -8.423, 16.194], [-3.456, -11.018, 16.141], [-4.108, -13.545, 15.918], [-4.542, -16.159, 16.079], [-5.236, -18.654, 16.188], [-5.842, -10.332, 15.943], [-6.443, -12.926, 16.213], [-6.945, -15.331, 16.239], [-7.546, -17.868, 16.184], [-8.882, -12.232, 16.034], [-9.418, -14.6, 16.171], [-3.111, -15.132, 17.926], [-3.677, -17.637, 17.926], [-4.395, -9.439, 17.926], [-4.962, -11.944, 17.926], [-5.528, -14.449, 17.926], [-6.094, -16.954, 17.926], [-6.661, -19.459, 17.926], [-7.379, -11.261, 17.926], [-7.946, -13.766, 17.926], [-8.512, -16.27, 17.926], [-0.694, -15.815, 17.926], [-10.363, -13.082, 17.926], [-2.544, -12.627, 17.926], [-1.619, -14.221, 19.707], [-2.185, -16.726, 19.707], [-2.904, -8.528, 19.707], [-3.47, -11.033, 19.707], [-4.036, -13.538, 19.707], [-4.603, -16.043, 19.707], [-5.169, -18.548, 19.707], [-5.887, -10.35, 19.707], [-6.454, -12.855, 19.707], [-7.02, -15.36, 19.707], [-7.586, -17.864, 19.707], [-8.871, -12.172, 19.707], [-9.437, -14.676, 19.707]]}, "structure_relaxed_by_DFT": {"cell_angstrom": [[-8.385, -2.96, 0.0], [3.136, -8.881, 0.0], [0.0, 0.0, 25.207]], "elements": ["B", "B", "B", "B", "B", "B", "Sc", "Sc", "Sc", "Sc", "Sc", "Sc", "B", "B", "B", "B", "B", "B", "B", "B", "B", "B", "B", "B", "Sc", "Sc", "Sc", "Sc", "Sc", "Sc", "B", "B", "B", "B", "B", "B", "B", "B", "B", "B", "B", "B", "Sc", "Sc", "Sc", "Sc", "Sc", "Sc", "B", "B", "B", "B", "B", "B", "B", "B", "B", "B", "B", "B", "Sc", "Sc", "Sc", "Sc", "Sc", "Sc", "B", "B", "B", "B", "B", "B", "Cu", "Cu", "Cu", "Cu", "Cu", "Cu", "Cu", "Cu", "Cu", "Cu", "Cu", "Cu", "Cu", "Cu", "Cu", "Cu", "Cu", "Cu", "Cu", "Cu", "Cu", "Cu", "Cu", "Cu", "Cu", "Cu", "Cu", "Cu", "Cu", "Cu", "Cu", "Cu", "Cu", "Cu", "Cu", "Cu", "Cu", "Cu", "Cu", "Cu", "Cu", "Cu", "Cu", "Cu", "Cu", "Cu", "Cu", "Cu", "Cu", "Cu", "Cu", "Cu"], "positions_angstrom": [[-5.571, -8.624, 5.5], [-1.901, -5.664, 5.5], [-6.616, -5.664, 5.5], [-2.946, -2.703, 5.5], [-4.526, -11.584, 5.5], [-0.856, -8.624, 5.5], [-3.161, -7.773, 5.573], [0.509, -4.813, 5.573], [-4.206, -4.813, 5.573], [-0.536, -1.853, 5.573], [-2.116, -10.734, 5.573], [1.554, -7.773, 5.573], [-5.549, -6.952, 5.987], [-1.879, -3.991, 5.987], [-6.594, -3.991, 5.987], [0.211, -9.912, 5.987], [-4.504, -9.912, 5.987], [-0.834, -6.952, 5.987], [-4.433, -6.558, 7.416], [-0.763, -3.598, 7.416], [-5.478, -3.598, 7.416], [1.327, -9.518, 7.416], [-3.388, -9.518, 7.416], [0.282, -6.558, 7.416], [-5.78, -8.699, 7.844], [-2.11, -5.739, 7.844], [-6.825, -5.739, 7.844], [-3.155, -2.778, 7.844], [-4.734, -11.659, 7.844], [-1.065, -8.699, 7.844], [-3.426, -7.868, 8.146], [0.244, -4.908, 8.146], [-4.471, -4.908, 8.146], [-0.801, -1.948, 8.146], [-5.516, -1.948, 8.146], [1.289, -7.868, 8.146], [-2.387, -7.5, 9.584], [1.282, -4.54, 9.591], [-3.435, -4.54, 9.605], [0.237, -1.587, 9.597], [-4.477, -1.582, 9.589], [2.326, -7.506, 9.564], [-4.744, -6.666, 9.949], [-1.079, -3.7, 9.941], [-5.788, -3.721, 9.938], [-2.119, -0.754, 9.935], [-3.693, -9.637, 9.921], [-0.029, -6.661, 9.918], [-6.066, -8.799, 10.284], [-2.406, -5.84, 10.315], [-7.127, -5.851, 10.33], [-3.453, -2.882, 10.327], [-5.031, -11.778, 10.287], [-1.36, -8.8, 10.293], [-4.979, -8.436, 11.674], [-1.318, -5.445, 11.701], [-6.059, -5.482, 11.777], [-2.381, -2.495, 11.771], [-3.962, -11.406, 11.689], [-0.284, -8.411, 11.679], [-2.632, -7.608, 12.103], [1.025, -4.632, 12.122], [-3.71, -4.649, 12.155], [-0.024, -1.645, 12.191], [-1.592, -10.571, 12.104], [2.09, -7.57, 12.009], [-4.989, -6.819, 12.406], [-1.347, -3.803, 12.382], [-6.075, -3.807, 12.348], [0.736, -9.676, 12.37], [-3.93, -9.746, 12.328], [-0.254, -6.745, 12.34], [-3.093, -14.841, 14.016], [-4.227, -18.213, 14.152], [-5.072, -8.678, 13.808], [-4.37, -11.327, 13.847], [-5.693, -15.154, 14.205], [-6.605, -17.564, 13.869], [-5.862, -20.135, 13.822], [-6.685, -11.908, 14.17], [-8.06, -13.903, 14.078], [-8.385, -16.19, 14.648], [-0.675, -15.535, 14.312], [-11.108, -12.511, 14.19], [-2.244, -12.403, 14.281], [-1.704, -14.169, 16.117], [-2.191, -16.675, 16.04], [-2.911, -8.415, 16.162], [-3.442, -11.005, 16.107], [-4.113, -13.49, 15.858], [-4.53, -16.115, 16.031], [-5.234, -18.621, 16.154], [-5.823, -10.318, 15.886], [-6.453, -12.9, 16.198], [-6.938, -15.313, 16.218], [-7.551, -17.863, 16.138], [-8.881, -12.206, 16.006], [-9.399, -14.586, 16.147], [-3.103, -15.116, 17.876], [-3.67, -17.621, 17.876], [-4.388, -9.423, 17.876], [-4.954, -11.928, 17.876], [-5.521, -14.433, 17.876], [-6.087, -16.938, 17.876], [-6.654, -19.442, 17.876], [-7.372, -11.244, 17.876], [-7.938, -13.749, 17.876], [-8.504, -16.254, 17.876], [-0.686, -15.799, 17.876], [-10.355, -13.066, 17.876], [-2.537, -12.611, 17.876], [-1.612, -14.205, 19.656], [-2.178, -16.71, 19.656], [-2.896, -8.512, 19.656], [-3.462, -11.017, 19.656], [-4.029, -13.522, 19.656], [-4.595, -16.027, 19.656], [-5.162, -18.531, 19.656], [-5.88, -10.334, 19.656], [-6.446, -12.838, 19.656], [-7.012, -15.343, 19.656], [-7.579, -17.848, 19.656], [-8.864, -12.155, 19.656], [-9.43, -14.66, 19.656]]}, "notes_on_the_results": {"warnings": ["The first layer's atoms have moved sideways against one another by 0.7 Å in rms, so that layer has turned or rearranged under the rest of the film, and the results are for that structure. In PET-MAD this placing takes 2.73 J/m² to part, against a median of 2.73 for all 16."]}, "run_times": ["search of a film's placings with PET-MAD (124 atoms): 187 s on 16 vCPUs (AMD EPYC).", "r²SCAN+rVV10 relaxation of a slab, 5 runs (52 to 124 atoms): 50 to 990 s each on 16 vCPUs (AMD EPYC, Intel Xeon)."]}